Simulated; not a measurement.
{"formula": "CsRbTlF3", "space_group": "P2_1/m", "property": "relaxed structure and formation energy", "method": {"name": "r²SCAN", "program": "our DFT code", "known_error": "On oxides and halides in our tests, it missed measured formation enthalpies by 0.07 eV per atom and volumes by 1% on average. Its competing phases and elements may have used any of our builds. Put on one zero, their energies agreed within 0.13 meV per atom in nine of ten, but about one magnetic run in fifty ended in another state."}, "notes": ["A learned potential took the relaxation's first steps, and DFT finished it. No distortion of lower symmetry was looked for, except any that an order of spins or orbitals brings, so the crystal may be unstable against one.", "The values with spin–orbit coupling rest on a further run, with no atom moved. All the others leave it out. In our tests on six compounds, our DFT code and VASP differed by 0.01 eV per atom on average in the coupling's effect on the formation energy.", "The hull is built from a list of measured and predicted phases of these elements, in the same method. Most of those were relaxed by a learned potential and then loosely by DFT, which in a few left the potential's cell as it was.", "Without spin–orbit coupling, which lowers free atoms of Tl, Pb, Bi and Po, the cohesive energy is too high.", "A label such as F1 counts that element's sites, in the structure's order.", "The formation energy is relative to bcc Cs, bcc Rb, hcp Tl and F₂ molecules.", "Our list of phases has no other structure of this formula, so none was compared.", "Without spin–orbit coupling, the gap in r²SCAN of a halide of Tl or Pb is typically about 10% too narrow."], "structure": {"cell": {"a": 8.705, "b": 3.907, "c": 9.04, "beta": 105.78}, "sites": [["Cs", "2e", 0.0389, 0.25, 0.2854], ["Rb", "2e", 0.608, 0.25, 0.374], ["Tl", "2e", 0.6738, 0.25, 0.9566], ["F", "2e", 0.1542, 0.25, 0.0035], ["F", "2e", 0.1822, 0.25, 0.6231], ["F", "2e", 0.6488, 0.25, 0.6861]], "relaxed_in": "r²SCAN", "before_relaxation": {"source": "a calculated one from the Alexandria database", "space_group": "P2_1/m", "cell": {"a": 8.849, "b": 4.027, "c": 9.251, "beta": 104.29}, "sites": [["Cs", "2e", 0.0358, 0.25, 0.2853], ["Rb", "2e", 0.6156, 0.25, 0.3795], ["Tl", "2e", 0.6669, 0.25, 0.9502], ["F", "2e", 0.1667, 0.25, 0.014], ["F", "2e", 0.1754, 0.25, 0.6141], ["F", "2e", 0.6359, 0.25, 0.6823]]}}, "values": {"formation_energy_eV_per_atom": -2.476, "energy_above_hull_meV_per_atom": 63, "cohesive_energy_eV_per_atom": 3.5, "band_gap_eV": 3.78, "gap_is_direct": false, "least_direct_gap_eV": 3.97, "density_g_per_cm3": 5.39, "volume_Å3_per_atom": 24.66, "magnetic_order": "none", "formation_energy_with_spin_orbit_eV_per_atom": -2.452, "band_gap_with_spin_orbit_eV": 3.69, "least_direct_gap_with_spin_orbit_eV": 3.88, "dimensions_of_bonding": 3, "is_polar": false, "nearest_neighbours_Å": {"Tl–F": 2.4, "Rb–F": 2.67, "Cs–F": 2.97}, "neighbours": {"Cs": "8 F at 2.97 to 3.33 Å", "Rb": "5 F (2 at 2.67, 1 at 2.75 and 2 at 2.91 Å) [RbF₅ square pyramid]", "Tl": "3 F (1 at 2.40 and 2 at 2.43 Å) [TlF₃ trigonal pyramid]", "F1": "2 Tl at 2.43 Å (107° apart) and 3 Cs (1 at 2.98 and 2 at 3.33 Å)", "F2": "2 Rb at 2.67 Å (94° apart) and 3 Cs (1 at 2.97 and 2 at 3.01 Å)", "F3": "1 Tl at 2.40 Å, 3 Rb (1 at 2.75 and 2 at 2.91 Å) and 2 Cs at 3.30 Å"}, "shortest_distances_of_other_pairs_Å": {"Cs–Tl": 3.71, "Rb–Tl": 3.84, "Rb–Rb": 3.86, "Tl–Tl": 3.86, "Cs–Cs": 3.91}, "lowest_mixture_of_other_formulas": [{"formula": "Cs3TlF4", "space_group": "R3m", "share_of_atoms": 0.444, "formation_energy_eV_per_atom": -2.619, "structure_is_by_analogy": true}, {"formula": "RbF", "space_group": "Fm-3m", "share_of_atoms": 0.333, "formation_energy_eV_per_atom": -2.87, "structure_is_from": "the Materials Project"}, {"formula": "TlF", "space_group": "Pbcm", "share_of_atoms": 0.222, "formation_energy_eV_per_atom": -1.882, "structure_is_from": "the Materials Project"}], "energy_above_that_mixture_meV_per_atom": 63}, "notes_on_the_results": {"notes": ["Through its 3 F, Tl shares corners with 2 Tl (Tl–F–Tl 107°). That count leaves out Cs and Rb.", "No moments survive from a start with parallel spins.", "The band gap is indirect, from a point near k = (0.5, 0.33, −0.5) to the zone-boundary point k = (0, 0, 0.5). The least direct gap lies at the zone-boundary point k = (0, 0, 0.5). Here k is in the reciprocal axes of the conventional cell."]}, "run_times": {"relaxation_and_ground_state": ["The learned potential PET-MAD, first guess at the structure, which DFT may not use (12 atoms): 15 s on 4 vCPUs (AMD EPYC).", "Our DFT code, r²SCAN single point, 3 runs (12 atoms): from 27 s (30 k-points) to 64 s (144 k-points) on 4 vCPUs (Intel Xeon), summing to 2.4 min.", "Our DFT code, r²SCAN relaxation (12 atoms, 36 k-points, 5 steps): 29 s on 4 vCPUs (Intel Xeon).", "Our DFT code, r²SCAN single point with band energies (12 atoms, 36 k-points, bands at 94 k-points): 11 s on 16 vCPUs (Intel Xeon).", "Our DFT code, r²SCAN single point with band energies, 2 runs (12 atoms, 36 k-points): 42 s (bands at 26 k-points) and 48 s (bands at 32 k-points) on 4 vCPUs (Intel Xeon).", "Our DFT code, r²SCAN+SOC single point with band energies (12 atoms, 30 k-points, bands at 14 k-points): 14 s on 16 vCPUs (Intel Xeon).", "Together these used 25 vCPU-minutes."]}}